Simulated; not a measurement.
{"formula": "LaCuZn", "space_group": "Pnma", "property": "Bader charges", "method": {"name": "r²SCAN, with Bader's analysis of the density", "program": "our DFT code", "known_error": "In our tests on over 100 crystals, our DFT code's and VASP's mean charges of an element differed by 0.01 e in the median, and by about 0.3 e at most, in perchlorates, where our DFT code's match a calculation with all the electrons."}, "notes": ["A Bader charge is not an oxidation state: in a salt it's usually smaller, and in an alloy it also counts how the atoms share the space.", "Our own script averages the atoms' charges, and gives any maximum of the density on a bond between two like atoms of a non-metal or metalloid to those atoms.", "Electrons between the atoms, as in an electride, count as an atom's unless the density has a maximum there."], "structure": {"cell": {"a": 7.317, "b": 4.568, "c": 7.479}, "sites": [["La", "4c", 0.0209, 0.25, 0.2046], ["Cu", "4c", 0.306, 0.25, 0.9159], ["Zn", "4c", 0.1826, 0.25, 0.5859]], "relaxed_in": "r²SCAN", "starting_structure": "a calculated one from the Alexandria database"}, "values": {"mean_charges_e": {"La": 1.3, "Cu": -0.79, "Zn": -0.51}, "mean_basin_volumes_Å3": {"La": 23.3, "Cu": 19.7, "Zn": 19.5}}, "ground_state": {"method": "r²SCAN", "program": "our DFT code", "energy_above_hull_meV_per_atom": 7, "magnetic_order": "none"}, "run_times": {"this_property": ["Our DFT code, r²SCAN single point with Bader charges (12 atoms, 350 k-points): 1.8 min on 4 vCPUs (Intel Xeon)."]}}